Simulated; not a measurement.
{"formula": "AgGa3As2Se2", "space_group": "P-4m2", "property": "orbital make-up of the electronic states", "method": {"name": "r²SCAN, with Löwdin's projections of the states", "program": "our DFT code", "known_error": "In our tests on 61 crystals, our DFT code and VASP agreed within 0.05 eV on a centre and 1 point on a share nine times in ten, but another choice of orbitals often changes a share by 10 to 60% of itself, and typically moves a centre by 0.1 eV, or by 0.3 for an early metal's d and 0.7 for a metal's p."}, "notes": ["Our DFT code projects the states on free atoms' orbitals, made orthogonal by Löwdin's method, and our own script averages over energy, so counts and shares are approximate.", "A shell's centre is the mean energy of the middle 80% of its filled states, over all its element's atoms, and its marks are the means around their 10% and 90% points. Its count includes its share of the bonds, so a formally empty shell has one too.", "Energies are from the valence-band top, and states are counted down to −12 eV, or −17 for Ga 4s, Ga 4p, As 4s, As 4p and Se 4p. A shell may have gaps between its marks, so its centre is a mean and needn't be a level. Weight in a distant band can pull a mark far out, and the centre too.", "The shares of the highest filled and the lowest empty state are means over any states that are degenerate with them. Those within 0.3 eV can differ, since a flatter band nearby can outweigh that state.", "The rest of the states lies in shells that aren't named, such as most elements' outer s, or in no orbital, as between the atoms. Most metals' empty p shells aren't projected on, so their neighbours' counts and shares take in part of that weight.", "These states are calculated without spin–orbit coupling, which would split Se 4p.", "The remaining notes are on the crystal's structure and ground state.", "r²SCAN puts Cu's and Ag's filled d levels too high, so such a compound's gap is typically 0.6 to 1.1 eV too narrow, and can close."], "caution": "Some of these results are doubtful; see the notes after them.", "structure": {"cell": {"a": 3.992, "c": 11.976}, "sites": [["Ag", "1a", 0, 0, 0], ["Ga", "1d", 0, 0, 0.5], ["Ga", "2f", 0.5, 0.5, 0.2637], ["As", "2g", 0, 0.5, 0.3814], ["Se", "2g", 0, 0.5, 0.855]], "relaxed_in": "r²SCAN", "starting_structure": "a calculated one, made by putting other elements into a structure from the Materials Project or the Crystallography Open Database and relaxing it with the learned potential PET-OMat"}, "values": {"filled_shells": {"Ag 4d": {"electrons_per_atom": 9.9, "centre_eV": -3.48, "lower_mark_eV": -4.5, "upper_mark_eV": -1.7}, "Ga 4s": {"electrons_per_atom": 1.1, "centre_eV": -7.32, "lower_mark_eV": -12.7, "upper_mark_eV": -4.1}, "Ga 4p": {"electrons_per_atom": 1.8, "centre_eV": null, "lower_mark_eV": null, "upper_mark_eV": -1.8}, "As 4s": {"electrons_per_atom": 1.4, "centre_eV": -11.25, "lower_mark_eV": -13.0, "upper_mark_eV": -6.8}, "As 4p": {"electrons_per_atom": 3.6, "centre_eV": -3.33, "lower_mark_eV": -6.8, "upper_mark_eV": -1.3}, "Se 4p": {"electrons_per_atom": 4.6, "centre_eV": -3.14, "lower_mark_eV": -5.8, "upper_mark_eV": -0.8}}, "shares_within_0.3_eV_of_the_valence_band_top_percent": {"Se 4p": 58, "As 4p": 22, "Ag 4d": 16, "Ga 4p": 2, "the rest": 2}, "shares_within_0.3_eV_of_the_conduction_band_bottom_percent": {"Ga 4s": 42, "As 4s": 12, "Se 4p": 9, "Ga 4p": 5, "As 4p": 4, "Ag 4d": 1, "the rest": 27}, "shares_of_the_highest_filled_state_percent": {"Se 4p": 52, "As 4p": 32, "Ag 4d": 14, "Ga 4p": 1, "the rest": 2}, "shares_of_the_lowest_empty_state_percent": {"Ga 4s": 46, "As 4s": 14, "Se 4p": 4, "Ga 4p": 4, "Ag 4d": 1, "the rest": 31}}, "ground_state": {"method": "r²SCAN", "program": "our DFT code", "energy_above_hull_meV_per_atom": 17, "magnetic_order": "none"}, "notes_on_the_results": {"notes": ["Part of Ga 4p lies far down, among the s bands, which pull its lower mark down to −12.5 eV, and can pull its centre too, which comes out at −5.13 eV, so neither is given as a value.", "At the conduction-band bottom the band is so light that few k-points lie near it, so the shares within 0.3 eV of it may be off by 10 points."]}, "run_times": {"this_property": ["Our DFT code, r²SCAN single point with density of states (8 atoms, 192 k-points, 980-point k-mesh for the density of states): 10 s on 16 vCPUs (AMD EPYC)."]}}